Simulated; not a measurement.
{"formula": "Zr3PdPt2Al3", "space_group": "P-62m", "property": "orbital make-up of the electronic states", "method": {"name": "r²SCAN, with Löwdin's projections of the states", "program": "our DFT code", "known_error": "In our tests on 61 crystals, our DFT code and VASP agreed within 0.05 eV on a centre and 1 point on a share nine times in ten, but another choice of orbitals often changes a share by 10 to 60% of itself, and typically moves a centre by 0.1 eV, or by 0.3 for an early metal's d and 0.7 for a metal's p."}, "notes": ["Our DFT code projects the states on free atoms' orbitals, made orthogonal by Löwdin's method, and our own script averages over energy, so counts and shares are approximate.", "A shell's centre is the mean energy of the middle 80% of its filled states, over all its element's atoms, and its marks are the means around their 10% and 90% points. Its count includes its share of the bonds, so a formally empty shell has one too.", "Energies are from the Fermi level, and states are counted down to −12 eV, or −17 for Zr 4d and Al 3p. A shell may have gaps between its marks, so its centre is a mean and needn't be a level. Weight in a distant band can pull a mark far out, and the centre too.", "Densities of states are of both spins, and are converged to about 5%, except beside narrow peaks and in dips. Those at the Fermi level are averaged over about 0.1 eV, so beside a steep edge they take in its tail.", "The rest of the states lies in shells that aren't named, such as most elements' outer s, or in no orbital, as between the atoms. Most metals' empty p shells aren't projected on, so their neighbours' counts and shares take in part of that weight.", "These states are calculated without spin–orbit coupling, which would split Pt 5d."], "values": {"filled_shells": {"Zr 4d": {"electrons_per_atom": 3.0, "centre_eV": -2.77, "lower_mark_eV": -5.8, "upper_mark_eV": -0.5}, "Pd 4d": {"electrons_per_atom": 9.2, "centre_eV": -4.43, "lower_mark_eV": -5.7, "upper_mark_eV": -3.0}, "Pt 5d": {"electrons_per_atom": 8.8, "centre_eV": -4.35, "lower_mark_eV": -5.4, "upper_mark_eV": -2.8}, "Al 3p": {"electrons_per_atom": 2.4, "centre_eV": -3.15, "lower_mark_eV": -6.4, "upper_mark_eV": -0.7}}, "states_at_the_fermi_level_per_eV_per_atom": 0.25, "mean_states_per_eV_per_atom_in_ranges_from_the_fermi_level": {"−1.5 to 0 eV": 0.56, "−0.3 to 0 eV": 0.39, "0 to 0.3 eV": 0.32, "0 to 1.5 eV": 0.67}, "shares_at_the_fermi_level_percent": {"Zr 4d": 54, "Al 3p": 16, "Pt 5d": 12, "Pd 4d": 3, "the rest": 15}, "states_at_the_fermi_level_per_eV_per_atom_of_its_element": {"Zr 4d": 0.41, "Pd 4d": 0.064, "Pt 5d": 0.14, "Al 3p": 0.12}}, "structure": {"cell": {"a": 7.14, "c": 3.613}, "sites": [["Zr", "3f", 0.406, 0, 0], ["Pd", "1a", 0, 0, 0], ["Pt", "2d", "1/3", "2/3", 0.5], ["Al", "3g", 0.7447, 0, 0.5]], "relaxed_in": "r²SCAN", "starting_structure": "a calculated one from the Open Quantum Materials Database"}, "ground_state": {"method": "r²SCAN", "program": "our DFT code", "energy_above_hull_meV_per_atom": 0, "magnetic_order": "none"}, "notes_on_the_results": {"notes": ["Within 1.5 eV of the Fermi level the density of states, per eV and atom and averaged over about 0.1 eV, is highest (1.08) at +0.85 eV. It stays above half of that from +0.58 to +1.23 eV. Within 1.5 eV of the Fermi level it is lowest (0.25) at the Fermi level."]}, "run_times": {"this_property": ["Our DFT code, r²SCAN single point with density of states (9 atoms, 360 k-points, 2,178-point k-mesh for the density of states): 21 s on 16 vCPUs (AMD EPYC)."]}}